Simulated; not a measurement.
{"formula": "Pd4Ag3Sn", "space_group": "I4/mmm", "property": "optical response and colour of a metal", "method": {"name": "r²SCAN", "program": "dft", "known_error": "In our tests on 21 metals, its reflectance near 633 nm missed the measured one by 4 percentage points in the median, but by 19 to 28 in copper, TiN and AuAl₂, and in an earlier test by 38 in VN."}, "notes": ["The spectrum is that of independent particles, without local fields or spin–orbit coupling. The free electrons' damping isn't calculated, but taken as 0.1 eV. The transitions between bands are smeared by 0.1 eV, and their lifetimes, which would smooth peaks and dips, are left out.", "A reflectance is a flat surface's at normal incidence, and the colour is that of its mirror reflection in daylight. They and ε are means over polarisations. The film is free-standing and has that mean ε, and the sunlight is AM1.5G. The sphere is far smaller than the wavelength, and a value for a range is a mean over photon energy.", "r²SCAN puts the filled d bands of Ag too high, so any transitions from them begin too low, in a true metal by some tenths of an eV.", "The lowest plasmon is taken as the first energy at which ε₁ rises through zero with an ε₂ under 2, or under 5 if that zero is sharp."], "structure": {"cell": {"a": 4.635, "c": 12.19}, "sites": [["Pd", "8g", 0, 0.5, 0.1221], ["Ag", "2a", 0, 0, 0], ["Ag", "4e", 0, 0, 0.2474], ["Sn", "2b", 0, 0, 0.5]], "relaxed_in": "r²SCAN", "starting_structure": "a calculated one from the Alexandria database"}, "values": {"unscreened_plasma_energy_of_free_electrons_eV": 5.84, "least_unscreened_plasma_energy_over_polarisations_eV": 5.21, "polarisation_of_plasmon_and_onset": "across c", "lowest_plasmon_eV": null, "interband_onset_eV": null, "reflectance_percent": {"450 nm": 53, "550 nm": 57, "633 nm": 60, "650 nm": 61}, "permittivity_at_633_nm": {"ε1": -6.9, "ε2": 15}, "interband_ε2": {"0.5 eV": 47, "0.75 eV": 42, "1 eV": 25, "1.25 eV": 19, "1.5 eV": 18, "2 eV": 14, "3 eV": 8.8, "5 eV": 4.7}, "plasmonic_quality_−ε1/ε2_at_633_nm": 0.47, "colour_CIELAB": {"L*": 80, "a*": 1, "b*": 4, "C*": 4}, "sunlight_absorbed_by_an_opaque_piece_percent": 35, "daylight_through_a_10_nm_film_percent": 31, "width_of_hyperbolic_range_eV": 0.0, "absorption_of_a_small_sphere_in_water_um2_per_um3": {"400 to 700 nm": 23, "700 to 1350 nm": 5.4}, "mean_interband_ε2_from_800_to_2500_nm": 28}, "ground_state": {"method": "r²SCAN", "program": "dft", "energy_above_hull_meV_per_atom": 34, "magnetic_order": "none"}, "notes_on_the_results": {"notes": ["The free electrons' plasma energy is 5.84 eV (6.1 across c and 5.2 along c). The plasmon is given for light polarised across c, where the crystal conducts best. That polarisation's ε₁ first rises through zero at 5.34 eV, but with an ε₂ of 4.4 that is too damped to count as a plasmon. With such a loss a zero counts only if its width is under a fifth of its energy, and this one's width is 5.07 eV. That polarisation has no plasmon up to 24 eV.", "For light polarised across c, the ε₂ of the transitions between bands is already over 1 at 0.3 eV, the lowest energy that is looked at, so no onset is given.", "At 633 nm, depending on the polarisation, it reflects 61% across c and 58% along c, a contrast of 3 points.", "The absorption of a small sphere of it in water has no strong, clear peak between 0.5 and 5 eV, but rises to 81 μm² per μm³ by 5 eV. The sphere's plasmon needs ε₁ near −3.5 and a small ε₂.", "From 5.71 eV to 6.03 eV, ε₁ is negative for one polarisation and positive for another, and that is the widest of several such stretches. But to count as hyperbolic it has to be larger in size than ε₂ in both, and no such range is 0.05 eV wide. Within that stretch it comes nearest at 5.84 eV, where ε is −0.16 + 4.4i across c and 1.0 + 4.6i along c."]}, "run_times": {"this_property": ["r²SCAN single point with independent-particle optics (8 atoms, 512 k-points, 134 bands, k·p interpolation between the k-points): 1.8 min on 4 vCPUs (AMD EPYC)."]}}